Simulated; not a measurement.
{"formula": "Li2CdSnS4", "space_group": "Pmn2_1", "property": "band gap", "method": {"name": "HSE06, without phonons or spin–orbit coupling, but for the values that name the coupling", "program": "dft", "known_error": "In our tests on 150 semiconductors to which it gave 1 to 4 eV, HSE06 missed the measured gap by 0.3 eV on average, and was up to about 1 eV too narrow in ionic ones."}, "notes": ["The change that spin–orbit coupling makes to the gap is from HSE06 made self-consistent with it."], "values": {"band_gap_eV": 3.07, "gap_type": "direct", "valence_top_at": "Γ", "conduction_bottom_at": "Γ", "least_direct_gap_eV": 3.07, "band_gap_with_spin_orbit_eV": 3.05, "least_direct_gap_with_spin_orbit_eV": 3.05}, "measured": ["Measured: band gap 3.26 eV (orthorhombic).", "Measured: band gap 3.26 eV (powder, diffuse reflectance).", "Measured: optical gap 3.26 eV (diffuse-reflectance spectroscopy)."], "structure": {"cell": {"a": 8, "b": 6.988, "c": 6.536}, "sites": [["Li", "4b", 0.2482, 0.1684, 0], ["Cd", "2a", 0, 0.3419, 0.5], ["Sn", "2a", 0, 0.6698, 0.9977], ["S", "2a", 0, 0.3424, 0.1089], ["S", "2a", 0, 0.6847, 0.63], ["S", "4b", 0.2408, 0.8375, 0.1257]], "relaxed_in": "r²SCAN", "starting_structure": "a measured one from the Crystallography Open Database"}, "ground_state": {"method": "r²SCAN", "program": "dft", "energy_above_hull_meV_per_atom": 0, "band_gap_eV": 2.47, "band_gap_with_spin_orbit_eV": 2.45, "magnetic_order": "none"}, "run_times": {"this_property": ["HSE06 single point with band energies (16 atoms, 36 k-points, bands at 5 k-points): 32 s on 16 vCPUs (AMD EPYC).", "HSE06 single point (16 atoms, 12 k-points): 10 s on 16 vCPUs (AMD EPYC).", "HSE06+SOC single point (16 atoms, 12 k-points): 45 s on 16 vCPUs (AMD EPYC).", "Together these used 23 vCPU-minutes."]}}